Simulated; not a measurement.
{"formula": "C2H9BKN", "space_group": "P2_1/c", "property": "band gap", "method": {"name": "HSE06, without phonons or spin–orbit coupling, but for the values that name the coupling", "program": "dft"}, "notes": ["Coordinates of k are in the reciprocal axes of the conventional cell."], "structure": {"cell": {"a": 10.645, "b": 5.347, "c": 9.373, "beta": 95.32}, "sites": [["K", "4e", 0.1387, 0.0264, 0.1841], ["B", "4e", 0.1524, 0.4984, 0.3454], ["C", "4e", 0.3493, 0.1884, 0.9624], ["C", "4e", 0.3632, 0.5868, 0.2664], ["N", "4e", 0.2856, 0.0976, 0.8294], ["H", "4e", 0.092, 0.1617, 0.905], ["H", "4e", 0.0971, 0.5396, 0.2257], ["H", "4e", 0.1509, 0.6958, 0.4172], ["H", "4e", 0.2925, 0.1671, 0.5081], ["H", "4e", 0.3201, 0.6427, 0.1606], ["H", "4e", 0.3679, 0.039, 0.0438], ["H", "4e", 0.377, 0.7578, 0.3333], ["H", "4e", 0.4413, 0.2296, 0.4459], ["H", "4e", 0.4572, 0.5125, 0.2519]], "relaxed_in": "r²SCAN+rVV10", "starting_structure": "a measured one from the Crystallography Open Database"}, "values": {"band_gap_eV": 5.02, "gap_type": "indirect", "valence_top_at": "zone-boundary point k = (0, 0.5, 0)", "conduction_bottom_at": "Γ", "least_direct_gap_eV": 5.12, "least_direct_gap_at": "Γ", "band_gap_with_spin_orbit_eV": 5.02}, "ground_state": {"method": "r²SCAN+rVV10", "program": "dft", "energy_above_hull_meV_per_atom": 138, "band_gap_eV": 4.05, "magnetic_order": "none"}, "notes_on_the_results": {"notes": ["Spin–orbit coupling doesn't change the gap in r²SCAN on this structure, and so is taken not to change HSE06's.", "The remaining notes are on the crystal's structure and ground state.", "Its volume ends 7% smaller than in the measured structure from which it began. The calculation leaves out thermal and zero-point expansion."], "on_the_method": {"known_error": "In our tests on crystals other than halides to which it gave 4 to 6 eV, HSE06 missed 14 measured band gaps by 0.4 eV on average, nearly always too narrow, and 28 edges of absorption by as much, either way."}}, "run_times": {"this_property": ["HSE06 single point with band energies (56 atoms, 12 k-points, bands at 6 k-points): 27 s on 16 vCPUs (AMD EPYC).", "r²SCAN single point, 2 runs (56 atoms): 7 s (24 k-points) and 13 s (80 k-points) on 16 vCPUs (AMD EPYC).", "r²SCAN single point with band energies, 2 runs (56 atoms, 24 k-points): 8 s (bands at 10 k-points) and 13 s (bands at 55 k-points) on 16 vCPUs (AMD EPYC).", "r²SCAN+SOC single point with band energies (56 atoms, 24 k-points, with a search for the band edges over many further k-points): 20 s on 16 vCPUs (AMD EPYC).", "Together these used 23 vCPU-minutes.", "Of these, the runs added for a study of the band edges with spin–orbit coupling (methods run: r²SCAN, r²SCAN+SOC) used 16 vCPU-minutes.", "A calculation may also rest on runs that weren't added for it."]}}